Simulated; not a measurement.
{"formula": "Cs2SnICl3", "space_group": "I4mm", "property": "effective masses", "method": {"name": "r²SCAN+rVV10 without spin–orbit coupling or phonons, as the bare bands' conductivity masses, averaged over each edge's carriers at 300 K", "program": "The DFT code and BoltzTraP2 26.3.1", "known_error": "In our tests against HSE06 with spin–orbit coupling, r²SCAN's mean masses were 8% off for the electrons of 12 semiconductors and 13% off for the holes of nine, which were mostly too light."}, "notes": ["A carrier's mass is the harmonic mean over directions.", "The distance to the next band is the least at one k-point, among the states within 0.1 eV of the edge.", "Spin–orbit coupling on its heavy atoms can change the masses markedly.", "Values are capped at 50 mₑ. A heavier mass is only rough, and the interpolation's noise can make it far too light.", "Coordinates of k are in the reciprocal axes of the conventional cell.", "The remaining notes are on the crystal's structure and ground state.", "The gap of a halide in r²SCAN+rVV10 is typically 25 to 35% too narrow, by our tests.", "With spin–orbit coupling a gap in r²SCAN+rVV10 is usually too narrow, so it needn't be nearer the real one than the gap without."], "structure": {"cell": {"a": 5.536, "c": 18.165}, "sites": [["Cs", "2a", 0, 0, 0], ["Cs", "2a", 0, 0, 0.2682], ["Sn", "2a", 0, 0, 0.6188], ["I", "2a", 0, 0, 0.7988], ["Cl", "2a", 0, 0, 0.4703], ["Cl", "4b", 0, 0.5, 0.1243]], "relaxed_in": "r²SCAN+rVV10", "starting_structure": "a calculated one from the Open Quantum Materials Database"}, "values": {"electron_mass_mₑ": 0.36, "electron_masses_by_direction_mₑ": {"in the ab plane": 0.25, "along c": 4.0}, "electron_density_of_states_mass_mₑ": 0.84, "effective_density_of_conduction_states_at_300_K_per_cm3": 1.9e+19, "conduction_bottom_at": "zone-boundary point k = (0.5, 0.5, 0)", "distance_to_the_next_conduction_band_eV": 0.0, "hole_mass_mₑ": 0.24, "hole_masses_by_direction_mₑ": {"in the ab plane": 0.16, "along c": "over 50"}, "hole_density_of_states_mass_mₑ": 0.81, "effective_density_of_valence_states_at_300_K_per_cm3": 1.8e+19, "valence_top_at": "zone-boundary point k = (0.5, 0.5, 0)", "distance_to_the_next_valence_band_eV": 1.94}, "ground_state": {"method": "r²SCAN+rVV10", "program": "dft", "energy_above_hull_meV_per_atom": 22, "magnetic_order": "none"}, "notes_on_the_results": {"notes": ["Holes, whose edge lies at the zone-boundary point k = (0.5, 0.5, 0): 0.16 mₑ in the ab plane and 9900 along c, with a harmonic mean of 0.24. Their density-of-states mass, with all bands and valleys, is 0.81 mₑ. At the edge's own wavevector, the next band lies 2.04 eV lower. Among the states within 0.1 eV of the edge, that vertical distance falls to about 1.94 eV."]}, "run_times": {"this_property": ["r²SCAN+rVV10 single point with band energies, 2 runs (7 atoms, 32 k-points): 12 s (bands at 1 k-point) and 17 s (bands at 30 k-points) on 4 vCPUs (Intel Xeon).", "r²SCAN+rVV10 single point with band energies, 5 runs (7 atoms, 32 k-points): from 10 s (bands at 184 k-points) to 21 s (bands at 320 k-points) on 16 vCPUs (AMD EPYC), summing to 68 s.", "BoltzTraP2, band interpolation and Boltzmann transport (7 atoms, 3 bands, 542 irreducible k-points): 10 s on 4 vCPUs (Intel Xeon).", "Together these used 21 vCPU-minutes."]}}